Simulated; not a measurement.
{"formula": "Ru2TiGe", "space_group": "Fm-3m", "property": "spin–orbit splittings at the band edges", "method": {"name": "r²SCAN with spin–orbit coupling", "program": "dft", "known_error": "In our tests on 11 semiconductors with no atom heavier than tellurium, r²SCAN's split-off energies were typically 5% under the measured ones (in Carrier and Wei, arXiv:cond-mat/0403409), while its gaps are usually too narrow, and its spin splittings have had only one test against measurement (Sakano et al., arXiv:1205.3005)."}, "notes": ["The bands, and so the gap, were made self-consistent with spin–orbit coupling, with no atom moved.", "The crystal has an inversion, which with time reversal keeps every level twofold, so no band's spins are split.", "The remaining notes are on the crystal's structure and ground state.", "In an intermetallic compound, boride, carbide or silicide of a transition metal, the gap in r²SCAN can be too wide as well as too narrow."], "values": {"r²SCAN_gap_without_the_coupling_eV": 0.07, "r²SCAN_gap_with_the_coupling_eV": 0.06, "valence_top_at": "Γ", "conduction_bottom_at": "X", "valence_split_off_energy_eV": 0.044, "valence_spin_splitting_meV": 0, "valence_spin_splitting_coefficient_α_eV_Å": 0, "conduction_spin_splitting_meV": 0, "conduction_spin_splitting_coefficient_α_eV_Å": 0}, "structure": {"cell": {"a": 6.039}, "sites": [["Ru", "8c", 0.25, 0.25, 0.25], ["Ti", "4a", 0, 0, 0], ["Ge", "4b", 0.5, 0.5, 0.5]], "relaxed_in": "r²SCAN", "starting_structure": "a calculated one from the Materials Cloud three-dimensional crystals database, as copied in the data set Massive Atomic Diversity"}, "ground_state": {"method": "r²SCAN", "program": "dft", "energy_above_hull_meV_per_atom": 0, "magnetic_order": "none"}, "notes_on_the_results": {"notes": ["Without the coupling, the valence edge at Γ is a threefold level. With it, the edge there is fourfold, counting spins, and a twofold level lies 44 meV lower, which is the split-off energy.", "Without the coupling, the conduction edge isn't a threefold level that lies clear of the other bands, so it gets no split-off energy."]}, "run_times": {"this_property": ["r²SCAN+SOC single point with band energies (4 atoms, 8×8×8 k-mesh, with a search for the band edges): 38 s on 4 vCPUs (AMD EPYC)."]}}